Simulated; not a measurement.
{"formula": "RbAs", "space_group": "P2_12_12_1", "property": "Raman spectrum", "method": {"name": "harmonic modes at Γ, from force constants by displacements in r²SCAN+rVV10, and Born charges and Raman tensors by perturbation theory in r²SCAN, with Placzek's formula for a powder's areas at 532 nm and 300 K, off resonance", "program": "The DFT code, with our own scripts for the modes, their symmetries and their areas", "known_error": "In our tests on 40 insulators, half of 110 measured Raman lines were met within 1.4%, and nine in ten within 7%; the line of largest area was the one that is measured strongest in 8 of 10 crystals (whose spectra we took from memory), and no efficiency was set against a measured one."}, "notes": ["Strongest means of largest area. Widths aren't calculated, and a narrow line may stand taller.", "Only a few kinds of bond are examined in naming a mode's motion, so it may also stretch others.", "Polar modes are given at their transverse frequencies, with only the Raman area that is scattered within about 15 cm⁻¹ of those. Their longitudinal and oblique waves scatter at other frequencies, and are left out of the lines, the total and the shares.", "Stability away from Γ wasn't calculated."], "caution": "Some of these results are doubtful; see the notes after them.", "values": {"lines_allowed_by_symmetry": 45, "strongest_line_cm-1": 87, "strongest_line_percent_of_area": 16, "strongest_line_efficiency_1e-9_per_cm_per_sr": 360, "total_efficiency_1e-9_per_cm_per_sr": 2300, "lines": [{"frequency_cm-1": 26, "symmetry": "B1", "area_percent_of_strongest": null, "kinetic_energy_and_motion": "As 50%, Rb 50%"}, {"frequency_cm-1": 30, "symmetry": "A", "area_percent_of_strongest": null, "kinetic_energy_and_motion": "Rb 86%"}, {"frequency_cm-1": 40, "symmetry": "A", "area_percent_of_strongest": null, "kinetic_energy_and_motion": "As 56%, Rb 44%"}, {"frequency_cm-1": 41, "symmetry": "B2", "area_percent_of_strongest": null, "kinetic_energy_and_motion": "Rb 81%, As 19%"}, {"frequency_cm-1": 44, "symmetry": "B3", "area_percent_of_strongest": null, "kinetic_energy_and_motion": "Rb 85%"}, {"frequency_cm-1": 56, "symmetry": "B1", "area_percent_of_strongest": "<1", "kinetic_energy_and_motion": "Rb 91%"}, {"frequency_cm-1": 57, "symmetry": "A", "area_percent_of_strongest": 73, "kinetic_energy_and_motion": "Rb 75%, As 25%"}, {"frequency_cm-1": 59, "symmetry": "B2", "area_percent_of_strongest": "<1", "kinetic_energy_and_motion": "Rb 86%"}, {"frequency_cm-1": 61, "symmetry": "B3", "area_percent_of_strongest": 9, "kinetic_energy_and_motion": "As 58%, Rb 42%"}, {"frequency_cm-1": 61, "symmetry": "A", "area_percent_of_strongest": 45, "kinetic_energy_and_motion": "Rb 76%, As 24%"}, {"frequency_cm-1": 65, "symmetry": "A", "area_percent_of_strongest": 13, "kinetic_energy_and_motion": "Rb 83%, As 17%"}, {"frequency_cm-1": 66, "symmetry": "B3", "area_percent_of_strongest": 2, "kinetic_energy_and_motion": "Rb 90%"}, {"frequency_cm-1": 66, "symmetry": "B1", "area_percent_of_strongest": 6, "kinetic_energy_and_motion": "Rb 84%, As 16%"}, {"frequency_cm-1": 69, "symmetry": "B2", "area_percent_of_strongest": "<1", "kinetic_energy_and_motion": "Rb 89%"}, {"frequency_cm-1": 76, "symmetry": "B1", "area_percent_of_strongest": "<1", "kinetic_energy_and_motion": "Rb 95%"}, {"frequency_cm-1": 79, "symmetry": "B2", "area_percent_of_strongest": 3, "kinetic_energy_and_motion": "Rb 80%, As 20%"}, {"frequency_cm-1": 80, "symmetry": "B3", "area_percent_of_strongest": 2, "kinetic_energy_and_motion": "Rb 86%"}, {"frequency_cm-1": 83, "symmetry": "B2", "area_percent_of_strongest": "<1", "kinetic_energy_and_motion": "Rb 73%, As 27%"}, {"frequency_cm-1": 83, "symmetry": "A", "area_percent_of_strongest": 27, "kinetic_energy_and_motion": "Rb 72%, As 28%"}, {"frequency_cm-1": 87, "symmetry": "B3", "area_percent_of_strongest": 2, "kinetic_energy_and_motion": "Rb 90%"}, {"frequency_cm-1": 87, "symmetry": "A", "area_percent_of_strongest": 100, "kinetic_energy_and_motion": "Rb 90%"}, {"frequency_cm-1": 88, "symmetry": "B1", "area_percent_of_strongest": "<1", "kinetic_energy_and_motion": "Rb 80%, As 20%"}, {"frequency_cm-1": 94, "symmetry": "B1", "area_percent_of_strongest": 2, "kinetic_energy_and_motion": "Rb 57%, As 43%"}, {"frequency_cm-1": 94, "symmetry": "B2", "area_percent_of_strongest": 1, "kinetic_energy_and_motion": "As 51%, Rb 49%"}, {"frequency_cm-1": 98, "symmetry": "B2", "area_percent_of_strongest": 7, "kinetic_energy_and_motion": "Rb 55%, As 45%"}, {"frequency_cm-1": 100, "symmetry": "B3", "area_percent_of_strongest": 4, "kinetic_energy_and_motion": "Rb 92%"}, {"frequency_cm-1": 102, "symmetry": "B1", "area_percent_of_strongest": 15, "kinetic_energy_and_motion": "Rb 54%, As 46%"}, {"frequency_cm-1": 113, "symmetry": "B3", "area_percent_of_strongest": 15, "kinetic_energy_and_motion": "As 67%, Rb 33%"}, {"frequency_cm-1": 118, "symmetry": "A", "area_percent_of_strongest": 16, "kinetic_energy_and_motion": "As 54%, Rb 46%"}, {"frequency_cm-1": 122, "symmetry": "A", "area_percent_of_strongest": 13, "kinetic_energy_and_motion": "As 86%"}, {"frequency_cm-1": 124, "symmetry": "B3", "area_percent_of_strongest": 7, "kinetic_energy_and_motion": "As 77%, Rb 23%"}, {"frequency_cm-1": 134, "symmetry": "B2", "area_percent_of_strongest": 5, "kinetic_energy_and_motion": "As 89%"}, {"frequency_cm-1": 135, "symmetry": "B1", "area_percent_of_strongest": 2, "kinetic_energy_and_motion": "As 87%"}, {"frequency_cm-1": 138, "symmetry": "B3", "area_percent_of_strongest": 19, "kinetic_energy_and_motion": "As 98%"}, {"frequency_cm-1": 139, "symmetry": "B1", "area_percent_of_strongest": 5, "kinetic_energy_and_motion": "As 81%, Rb 19%"}, {"frequency_cm-1": 140, "symmetry": "B2", "area_percent_of_strongest": 10, "kinetic_energy_and_motion": "As 80%, Rb 20%"}, {"frequency_cm-1": 143, "symmetry": "A", "area_percent_of_strongest": 95, "kinetic_energy_and_motion": "As 88%"}, {"frequency_cm-1": 189, "symmetry": "B3", "area_percent_of_strongest": "<1", "kinetic_energy_and_motion": "As 98%; stretches As–As"}, {"frequency_cm-1": 189, "symmetry": "A", "area_percent_of_strongest": 68, "kinetic_energy_and_motion": "As 98%; stretches As–As"}, {"frequency_cm-1": 198, "symmetry": "B3", "area_percent_of_strongest": 9, "kinetic_energy_and_motion": "As 99%; stretches As–As"}, {"frequency_cm-1": 198, "symmetry": "A", "area_percent_of_strongest": 47, "kinetic_energy_and_motion": "As 99%; stretches As–As"}, {"frequency_cm-1": 202, "symmetry": "B2", "area_percent_of_strongest": 5, "kinetic_energy_and_motion": "As 99%; stretches As–As"}, {"frequency_cm-1": 203, "symmetry": "B1", "area_percent_of_strongest": "<1", "kinetic_energy_and_motion": "As 98%; stretches As–As"}, {"frequency_cm-1": 209, "symmetry": "B1", "area_percent_of_strongest": 2, "kinetic_energy_and_motion": "As 99%; stretches As–As"}, {"frequency_cm-1": 209, "symmetry": "B2", "area_percent_of_strongest": "<1", "kinetic_energy_and_motion": "As 99%; stretches As–As"}], "optical_modes_by_where_symmetry_allows_them": {"Raman": "12A", "Raman and infrared": "11B1 + 11B2 + 11B3"}, "mean_electronic_permittivity": 6.43}, "structure": {"cell": {"a": 6.56, "b": 6.88, "c": 11.98}, "sites": [["Rb", "4a", 0.0959, 0.1122, 0.4153], ["Rb", "4a", 0.1723, 0.3378, 0.78], ["As", "4a", 0.0913, 0.5727, 0.5286], ["As", "4a", 0.1738, 0.1811, 0.1086]], "relaxed_in": "r²SCAN+rVV10", "starting_structure": "a measured one from the Crystallography Open Database"}, "ground_state": {"method": "r²SCAN+rVV10", "program": "dft", "energy_above_hull_meV_per_atom": 0, "magnetic_order": "none"}, "notes_on_the_results": {"notes": ["Its lines under 50 cm⁻¹ aren't counted among the strongest, in the shares or in the efficiencies. They lie close to the laser's own line, and their areas go nearly as the inverse square of an unsure frequency. As calculated, and in percent of the strongest line above 50 cm⁻¹, those areas are under 1 at 26, 12 at 30, 38 at 40, 4 at 41 and 3 at 44 cm⁻¹.", "The line at 143 cm⁻¹ is 95% as strong as the strongest, so a small error could make them change places.", "In the vibration at 87 cm⁻¹, with the largest move of an atom taken as 0.1 Å, the first-order changes of length include 0.00 to +0.02 Å for As–As (2.48 to 2.51 Å long, and changing most at 2.51) and −0.11 to +0.08 Å for Rb–As (3.40 to 4.08 Å long, and changing most at 4.08).", "For the three strongest lines above 50 cm⁻¹, the sites with at least 15% of the kinetic energy are: Rb2 (55%) and Rb1 (35%) in the A line at 87 cm⁻¹; As2 (55%) and As1 (34%) in the A line at 143 cm⁻¹; Rb1 (57%), Rb2 (18%) and As2 (17%) in the A line at 57 cm⁻¹. An element's sites are numbered in the structure's order.", "With a least direct gap of only 0.92 eV in r²SCAN+rVV10, the Raman strengths are rough, and in our test a gap of 1.2 eV gave ZnO the wrong strongest line. They grow fast as a gap narrows, so any error in the gap shows in them, and a laser of 2.33 eV that is near the real gap, or above it, gives other strengths, by resonance.", "The remaining notes are on the crystal's structure and ground state.", "At its size, the gap in r²SCAN+rVV10 is typically 20 to 40% too narrow, by our tests, and can be under half the real one."]}, "run_times": {"this_property": ["r²SCAN+rVV10 finite-difference Γ-point phonons with their ground state (16 atoms, 48 k-points): 2.4 min on 16 vCPUs (AMD EPYC).", "r²SCAN DFPT permittivity and Born charges with their ground state (16 atoms, 48 k-points, further k-points of its own for the field's response): 3.3 min on 4 vCPUs (Intel Xeon 6975P-C).", "r²SCAN DFPT Raman tensors and χ⁽²⁾ with their ground state (16 atoms, 32 k-points, 405-point k-mesh for the density and further k-points of its own for the field's response): 27 min on 16 vCPUs (Intel Xeon).", "Together these used 8.1 vCPU-hours."]}}